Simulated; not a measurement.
{"formula": "C18H10CrO5", "space_group": "P-1", "property": "relaxed structure and formation energy", "method": {"name": "r²SCAN+rVV10", "program": "dft", "known_error": "On molecular and organic crystals with hydrogen in our tests, none with a Hubbard U, it put 14 formation energies 0.1 eV per atom below their measured enthalpies, and made volumes 5% too small, on average. Its competing phases and elements may have used any of our builds. Put on one zero, their energies agreed within 0.13 meV per atom in nine of ten, but about one magnetic run in fifty ended in another state."}, "notes": ["The hull is built from a list of measured and predicted phases of these elements, in the same method. Most of those were relaxed by a learned potential and then loosely by DFT, which in a few left the potential's cell as it was.", "In our tests the cohesive energies of 22 transition metals missed by 0.4 eV per atom on average, and a compound carries its elements' errors in proportion.", "The formation energy leaves out zero-point energy, which matters with so much hydrogen.", "The cohesive energy is relative to free atoms, and not to free molecules.", "An organic compound can lie far above the hull and still keep, since its bonds change only over high barriers.", "The groups are judged by their atoms' distances, and leave out bonds to metals.", "A label such as H1 counts that element's sites, in the structure's order.", "Our list of phases has no other structure of this formula, so none was compared.", "In a crystal of molecules, the gap in r²SCAN+rVV10 was typically 35 to 45% narrower than by G₀W₀ in our tests."], "structure": {"cell": {"a": 7.203, "b": 9.273, "c": 11.575, "alpha": 78.86, "beta": 79.04, "gamma": 70.52}, "sites": [["Cr", "2i", 0.0539, 0.1484, 0.1454], ["H", "2i", 0.0525, 0.5712, 0.4069], ["H", "2i", 0.1065, 0.8091, 0.1531], ["H", "2i", 0.1724, 0.0601, 0.7073], ["H", "2i", 0.1806, 0.2011, 0.365], ["H", "2i", 0.2835, 0.4325, 0.245], ["H", "2i", 0.2638, 0.3885, 0.7051], ["H", "2i", 0.4002, 0.9366, 0.5982], ["H", "2i", 0.3787, 0.5448, 0.8123], ["H", "2i", 0.4201, 0.8778, 0.1117], ["H", "2i", 0.459, 0.0724, 0.2186], ["C", "2i", 0.0181, 0.9186, 0.6595], ["C", "2i", 0.0232, 0.3538, 0.1359], ["C", "2i", 0.0363, 0.03, 0.7217], ["C", "2i", 0.1236, 0.8932, 0.1996], ["C", "2i", 0.1659, 0.1557, 0.9907], ["C", "2i", 0.1644, 0.1162, 0.3184], ["C", "2i", 0.1855, 0.8366, 0.5787], ["C", "2i", 0.1879, 0.8021, 0.9041], ["C", "2i", 0.2041, 0.5746, 0.3826], ["C", "2i", 0.2707, 0.6626, 0.4403], ["C", "2i", 0.301, 0.932, 0.1766], ["C", "2i", 0.3234, 0.041, 0.238], ["C", "2i", 0.3329, 0.4995, 0.2926], ["C", "2i", 0.3692, 0.8546, 0.5559], ["C", "2i", 0.4108, 0.4015, 0.6809], ["C", "2i", 0.4624, 0.6752, 0.4108], ["C", "2i", 0.4752, 0.4878, 0.74], ["C", "2i", 0.4763, 0.2281, 0.5275], ["O", "2i", 0.0038, 0.4837, 0.1314], ["O", "2i", 0.1366, 0.7393, 0.5257], ["O", "2i", 0.2376, 0.1577, 0.892], ["O", "2i", 0.3061, 0.2163, 0.5481], ["O", "2i", 0.3428, 0.771, 0.9345]], "relaxed_in": "r²SCAN+rVV10", "before_relaxation": {"source": "a measured one from the Crystallography Open Database", "space_group": "P-1", "cell": {"a": 7.285, "b": 9.643, "c": 11.647, "alpha": 78.55, "beta": 79.55, "gamma": 70}, "sites": [["Cr", "2i", 0.0528, 0.1499, 0.1482], ["H", "2i", 0.0712, 0.5733, 0.4094], ["H", "2i", 0.1128, 0.83, 0.1631], ["H", "2i", 0.153, 0.0461, 0.7082], ["H", "2i", 0.1774, 0.1901, 0.3594], ["H", "2i", 0.2839, 0.4472, 0.2617], ["H", "2i", 0.2917, 0.3903, 0.7001], ["H", "2i", 0.3879, 0.9247, 0.591], ["H", "2i", 0.401, 0.5332, 0.7945], ["H", "2i", 0.4036, 0.8951, 0.124], ["H", "2i", 0.4403, 0.0681, 0.2272], ["C", "2i", 0.0171, 0.9148, 0.6594], ["C", "2i", 0.0225, 0.3499, 0.1385], ["C", "2i", 0.0336, 0.0228, 0.7204], ["C", "2i", 0.1242, 0.9044, 0.2015], ["C", "2i", 0.1618, 0.1588, 0.9924], ["C", "2i", 0.163, 0.1183, 0.3194], ["C", "2i", 0.1832, 0.8367, 0.5783], ["C", "2i", 0.1912, 0.799, 0.9015], ["C", "2i", 0.2, 0.5807, 0.3874], ["C", "2i", 0.2671, 0.6667, 0.4429], ["C", "2i", 0.2991, 0.9413, 0.1798], ["C", "2i", 0.3201, 0.0459, 0.2399], ["C", "2i", 0.3262, 0.507, 0.3002], ["C", "2i", 0.3617, 0.8562, 0.553], ["C", "2i", 0.4207, 0.3972, 0.6776], ["C", "2i", 0.4548, 0.6789, 0.412], ["C", "2i", 0.4852, 0.482, 0.7333], ["C", "2i", 0.4855, 0.2238, 0.5302], ["O", "2i", 0.0032, 0.4745, 0.1343], ["O", "2i", 0.1342, 0.7408, 0.5279], ["O", "2i", 0.2302, 0.1627, 0.8949], ["O", "2i", 0.3207, 0.2092, 0.5533], ["O", "2i", 0.3445, 0.768, 0.932]]}}, "values": {"formation_energy_eV_per_atom": -0.225, "energy_above_hull_meV_per_atom": 320, "cohesive_energy_eV_per_atom": 5.52, "band_gap_eV": 2.14, "gap_is_direct": false, "least_direct_gap_eV": 2.16, "density_g_per_cm3": 1.68, "volume_Å3_per_atom": 10.42, "magnetic_order": "none", "covalent_groups_of_non_metals_per_formula_unit": {"C15H10O2": 1, "CO": 3}, "dimensions_of_bonding": 0, "is_polar": false, "nearest_neighbours_Å": {"H–C": 1.08, "C–O": 1.16, "C–C": 1.36, "Cr–C": 1.82}, "neighbours": {"Cr": "9 C (3 at 1.82 to 1.83 and 6 at 2.21 to 2.24 Å)", "H1, H2, H3, H4, H5, H6, H7, H8, H9 and H10": "1 C at 1.08 Å", "C1": "3 C (2 at 1.42 and 1 at 1.46 Å) and 1 Cr at 2.23 Å", "C2, C5 and C8": "1 O at 1.16 Å and 1 Cr at 1.82 to 1.83 Å (O–C–Cr 179°)", "C3, C4, C6, C11 and C12": "1 H at 1.08 Å, 2 C at 1.40 to 1.42 Å (C–C–C 120 to 121°) and 1 Cr at 2.21 to 2.24 Å", "C7, C10 and C18": "1 O at 1.24 to 1.37 Å and 2 C at 1.36 to 1.46 Å", "C9, C13, C14, C15 and C17": "1 H at 1.08 Å and 2 C at 1.36 to 1.44 Å (C–C–C 118 to 122°)", "C16": "3 C (2 at 1.40 and 1 at 1.46 Å)", "O1, O3, O4 and O5": "1 C at 1.16 to 1.24 Å", "O2": "2 C at 1.35 and 1.37 Å (120° apart)"}, "lowest_mixture_of_other_formulas": [{"formula": "C", "share_of_atoms": 0.507}, {"formula": "Cr(OH)3", "space_group": "R-3", "share_of_atoms": 0.206, "formation_energy_eV_per_atom": -1.597, "structure_is_by_analogy": true}, {"formula": "H2O", "space_group": "R-3", "share_of_atoms": 0.176, "formation_energy_eV_per_atom": -1.067, "structure_is_from": "the Materials Project"}, {"formula": "CH4", "space_group": "I-43m", "share_of_atoms": 0.11, "formation_energy_eV_per_atom": -0.258, "structure_is_from": "the Materials Project"}], "energy_above_that_mixture_meV_per_atom": 320}, "measured": ["Measured at 173 K: a = 7.285 Å, b = 9.643 Å, c = 11.647 Å, α = 78.55°, β = 79.55° and γ = 70.00° (Acta Crystallographica E, 2009; COD 2223936). The relaxed volume is 5.2% smaller. In the measured cell, the relaxed fractional coordinates put every atom but H within 0.13 Å of its measured place, and every H within 0.28 Å. A measured place of H is often rough, above all where it was found with X-rays, which hardly see H and put it too near the atom that it is bonded to."], "notes_on_the_results": {"notes": ["DFT reaches this structure both by itself and after a learned potential has taken the relaxation's first steps. No distortion of lower symmetry was looked for, except any that an order of spins or orbitals brings, so the crystal may be unstable against one.", "Its volume ends 5% smaller than in the measured structure from which it began. The calculation leaves out thermal and zero-point expansion.", "The strongest bonds, judged by their lengths, form separate CrH₁₀C₁₈O₅ groups, and the shortest contact between those is H–O at 2.37 Å. Between atoms other than H it is O–O at 3.01 Å.", "The formation energy is relative to antiferromagnetic bcc Cr, H₂ molecules, graphite and O₂ molecules.", "No moments survive from a start with parallel spins.", "The band gap is indirect, from Γ to the zone-boundary point k = (0.5, 0.5, 0.5). The least direct gap lies at the zone-boundary point k = (0.5, 0.5, 0.5). Here k is in the reciprocal axes of the conventional cell."]}, "run_times": {"relaxation_and_ground_state": ["The learned potential PET-OMat, first guess at the structure, which DFT may not use (68 atoms): 39 s on 4 vCPUs (Intel Xeon).", "r²SCAN+rVV10 single point, 2 runs (68 atoms, 12 k-points, spin-polarised): 23 to 39 s each on 16 vCPUs (Intel Xeon).", "r²SCAN+rVV10 relaxation, 4 runs (68 atoms): from 15 s (12 k-points, 2 steps) to 36 s (12 k-points, 15 steps) on 16 vCPUs, summing to 93 s.", "r²SCAN+rVV10 single point with band energies, 3 runs (68 atoms, 12 k-points): from 13 s (bands at 53 k-points) to 27 s (bands at 95 k-points) on 16 vCPUs, summing to 61 s.", "Together these used 60 vCPU-minutes."]}}